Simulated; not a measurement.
{"formula": "Co5B16", "space_group": "Pmma", "property": "lattice thermal conductivity", "of": {"temperature_K": 600}, "method": {"name": "the phonons' Boltzmann equation with three-phonon, four-phonon and isotope scattering but none by electrons, and wave-like tunnelling between branches, on forces from r²SCAN", "program": "The DFT code, phono3py 4.13 and FourPhonon 1.3, with our own scripts for the force constants", "known_error": "In our test on six metals, against the lattice's part in published calculations that have the electrons' scattering, three came within 15% and three were about 2 to 4 times too high, and four carbides and nitrides that we checked for their high values were 4 to 9 times too high."}, "notes": ["The conductivity is a mean over directions, for the perfect lattice as it is at 0 K, whether or not that survives to this temperature.", "The force constants were fitted to the forces in 36 randomly displaced supercells, without the long-range forces of Born charges, which need a gap.", "In r²SCAN the crystal has no gap, or one of under 0.1 eV. Heat that electrons carry, which is most of a good metal's, is left out, and so is their scattering of phonons. In our test, InAs, InSb and black phosphorus, whose calculated gaps are under 0.1 eV, came within 13% of their measured conductivities. Cu, TiC and θ-TaN came within 15% of the lattice's part in published calculations that have that scattering, but W was 4 times as high. Al was about 2 to 3.5 times as high as published even without it. TiN, HfN, TaC and NbC, which were checked for their high values, were 4 to 9 times as high as published lattice parts.", "The strongest bonds set the cubic forces' share, which says little of a loosely held atom.", "The carriers' medians are weighted by the heat that each mode carries, and that of the free path needn't be the product of the other two. These medians follow whichever modes still carry the heat, so more scattering can raise them.", "Branches are counted from the lowest at each wavevector.", "The phonons' mesh has 105 wavevectors, and a listed mode's share of the heat is that of all its equivalent wavevectors together. The modes nearest Γ also stand for the longer waves that the mesh misses, so their shares, and those of the lowest frequencies, depend on the mesh.", "Tunnelling between branches is in the conductivity, and is left out of the shares of the heat and of the medians.", "An element's sites are numbered in the order in which the structure lists them.", "The heat capacity and the diffusivity too are the vibrations' alone.", "The supercells' electrons are smeared by 0.2 eV, which weakens any anomaly that comes from the Fermi surface.", "Wavevectors q are in the reciprocal axes of the conventional cell.", "The remaining notes are on the crystal's structure and ground state.", "r²SCAN puts the magnetic metals Cr, Fe and Co too low in energy beside many of their compounds, so one that has been made can seem unstable, most of all where that element is among its competing phases."], "values": {"conductivity_W_per_m_K": 6.9, "conductivity_by_axis_W_per_m_K": {"a": 5.0, "b": 9.2, "c": 6.6}, "isotopically_pure_conductivity_W_per_m_K": 7.1, "conductivity_in_100_nm_grains_W_per_m_K": 5.5, "conductivity_by_axis_within_one_100_nm_grain_W_per_m_K": {"a": 3.9, "b": 7.7, "c": 5.1}, "frequency_below_which_heat_is_carried_in_100_nm_grains_cm-1": {"50%": 132, "90%": 473}, "percent_of_heat_by_the_lowest_three_branches_in_100_nm_grains": 43, "lattice_thermal_diffusivity_mm2_per_s": 1.4, "isochoric_heat_capacity_MJ_per_m3_K": 4.95, "heat_carriers": {"median_free_path_nm": 24, "median_speed_km_per_s": 4.9, "median_lifetime_ps": 5.2, "percent_of_heat_capacity_that_carries_half_the_heat": 0.55}, "frequency_below_which_heat_is_carried_cm-1": {"50%": 118, "90%": 432}, "percent_of_heat_by_frequency_cm-1": {"0 to 100": 24, "100 to 200": 53, "200 to 300": 9, "300 to 400": 2, "400 to 500": 5, "500 to 600": 5, "over 600": 2}, "percent_of_heat_by_branch": {"1": 19, "2": 18, "3": 12, "4": 5, "5": 6, "6": 6, "7 to 126": 34}, "modes_that_carry_the_most_heat": [{"branch": 1, "at": "q = (1/3, 0, 1/5)", "equivalent_wavevectors": 4, "frequency_cm-1": 78, "speed_km_per_s": 5.4, "lifetime_ps": 10, "percent_of_heat": 4.4}, {"branch": 2, "at": "q = (1/3, 1/7, 0)", "equivalent_wavevectors": 4, "frequency_cm-1": 107, "speed_km_per_s": 5.7, "lifetime_ps": 6.0, "percent_of_heat": 4.2}, {"branch": 3, "at": "q = (0, 0, 1/5)", "equivalent_wavevectors": 2, "frequency_cm-1": 114, "speed_km_per_s": 8.0, "lifetime_ps": 7.8, "percent_of_heat": 4.2}, {"branch": 1, "at": "q = (1/3, 1/7, 0)", "equivalent_wavevectors": 4, "frequency_cm-1": 99, "speed_km_per_s": 5.0, "lifetime_ps": 7.4, "percent_of_heat": 4.0}, {"branch": 6, "at": "q = (1/3, 0, 0)", "equivalent_wavevectors": 2, "frequency_cm-1": 118, "speed_km_per_s": 8.9, "lifetime_ps": 10, "percent_of_heat": 3.7}, {"branch": 2, "at": "q = (1/3, 0, 1/5)", "equivalent_wavevectors": 4, "frequency_cm-1": 85, "speed_km_per_s": 5.8, "lifetime_ps": 7.4, "percent_of_heat": 3.6}, {"branch": 1, "at": "q = (1/3, 1/7, 1/5)", "equivalent_wavevectors": 8, "frequency_cm-1": 105, "speed_km_per_s": 3.9, "lifetime_ps": 6.3, "percent_of_heat": 2.8}, {"branch": 2, "at": "q = (0, 1/7, 0)", "equivalent_wavevectors": 2, "frequency_cm-1": 104, "speed_km_per_s": 6.0, "lifetime_ps": 6.2, "percent_of_heat": 2.8}], "heat_capacity_weighted_anharmonic_linewidth_percent_of_frequency": 2.0, "cubic_forces_at_classical_thermal_displacements_percent_of_harmonic": 21, "four_phonon_percent_of_heat_carrying_phonons_scattering": 7, "tunnelling_percent_of_conductivity": 11}, "structure": {"cell": {"a": 18.946, "b": 2.92, "c": 5.426}, "sites": [["Co", "2a", 0, 0, 0], ["Co", "4i", 0.1539, 0, 0.4285], ["Co", "4j", 0.1834, 0.5, 0.0488], ["B", "2e", 0.25, 0, 0.2142], ["B", "2f", 0.25, 0.5, 0.3905], ["B", "4i", 0.0686, 0, 0.6945], ["B", "4i", 0.105, 0, 0.0168], ["B", "4i", 0.1619, 0, 0.7889], ["B", "4j", 0.009, 0.5, 0.7073], ["B", "4j", 0.0713, 0.5, 0.4933], ["B", "4j", 0.077, 0.5, 0.1778], ["B", "4j", 0.2026, 0.5, 0.668]], "relaxed_in": "r²SCAN", "starting_structure": "a calculated one from the Materials Project"}, "ground_state": {"method": "r²SCAN", "program": "dft", "energy_above_hull_meV_per_atom": 30, "magnetic_order": "none"}, "notes_on_the_results": {"notes": ["The conductivity would be 7% higher without four-phonon scattering, and 1% lower in the relaxation-time approximation.", "Our own correction for the longest sound waves, which phono3py's mesh samples poorly, gives 15% of the conductivity.", "The grains' walls are taken to scatter every phonon. The conductivity in grains includes 0.74 W/(m K) of tunnelling, which was calculated again with the walls' scattering added to the modes' widths. The values by axis within one grain include tunnelling.", "Tunnelling isn't calculated again for the mean values without four-phonon scattering and with one isotope of each element, but is held at 0.74 W/(m K).", "By the fitted force constants, the lowest optical mode at Γ is 78 cm⁻¹, moving the atoms mostly along c, with 64% of its kinetic energy on Co (24% on Co3 and 22% on Co2) and 36% on B; and the lowest mode of the waves that double the cell, at q = (1/2, 0, 0), is 46 cm⁻¹, moving the atoms mostly along c, with 64% of its kinetic energy on Co (26% on Co3 and 25% on Co2) and 36% on B. A mode can be low because its atoms are heavy, so these shares needn't show which atom is held most loosely.", "A separate calculation of its harmonic spectrum, by frozen waves, found no imaginary mode at its own wavevectors."]}, "run_times": {"this_property": ["Drawing of randomly displaced supercells: 3 s on 4 vCPUs (AMD EPYC).", "r²SCAN single point, 40 runs: from 49 s (126 atoms, 24 k-points) to 3.6 min (210 atoms, 18 k-points) on 16 vCPUs, summing to 74 min.", "phono3py and FourPhonon, phonon Boltzmann transport with three-phonon scattering and randomly sampled four-phonon processes, after a fit of force constants to given forces (42 atoms, 105 three-phonon q-points): 11 min on 16 vCPUs (AMD EPYC).", "Together these used 23 vCPU-hours."]}}